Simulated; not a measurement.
{"formula": "CaGe(SO4)3", "space_group": "R3c", "property": "lattice thermal conductivity", "of": {"temperature_K": 600}, "method": {"name": "the phonons' Boltzmann equation with three-phonon, four-phonon and isotope scattering, and wave-like tunnelling between branches, on forces from r²SCAN", "program": "The DFT code, phono3py 4.13 and FourPhonon 1.3, with our own scripts for the force constants", "known_error": "In our tests near 300 K, some in PBEsol, crystals that were too anharmonic for this method or had imaginary modes came out at 0.3 to 4 times the measured value."}, "notes": ["The crystal is taken as perfectly ordered, and any mixing of its elements on one kind of site, as in a solid solution, would usually lower the conductivity, and greatly if their masses differ widely.", "An element's sites are numbered in the order in which the structure lists them.", "Wavevectors q are in the reciprocal axes of the conventional cell.", "The remaining notes are on the crystal's structure and ground state.", "The gap in r²SCAN is typically 20 to 30% too narrow, by our tests."], "caution": "Some of these results are doubtful; see the notes after them.", "values": {"conductivity_W_per_m_K": null}, "structure": {"cell": {"a": 8.476, "c": 21.963}, "sites": [["Ca", "6a", 0, 0, -0.001], ["Ge", "6a", 0, 0, 0.2189], ["S", "18b", 0.0976, 0.3621, 0.2888], ["O", "18b", 0.0347, 0.2869, 0.9809], ["O", "18b", 0.1233, 0.2034, 0.2712], ["O", "18b", 0.1349, 0.482, 0.238], ["O", "18b", 0.2439, 0.4512, 0.3381]], "relaxed_in": "r²SCAN", "starting_structure": "a calculated one from the Materials Project"}, "ground_state": {"method": "r²SCAN", "program": "dft", "energy_above_hull_meV_per_atom": 4, "magnetic_order": "none"}, "notes_on_the_results": {"notes": ["The conductivity isn't settled, since the calculation gives its phonons a mean width of 10.7% of their frequencies, which is too wide for the method, whose limit is 8%. That width may be the method's error, since the crystal has stiff bonds, with phonons up to 1374 cm⁻¹, and where such bonds swing, as in a molecular ion, this method can overstate four-phonon scattering. Without four-phonon scattering, whose calculated rates are unsure once they are so high, the mean width would be 3.5%. The fitted force constants give no imaginary phonon.", "The solution itself came to 1.07 W/(m K), as a mean over directions. That and the figures below may be far off, and count as no values. In our tests, crystals that were too anharmonic mostly came out at 0.4 to 0.9 times their measured conductivities, but CuI at 4 times. The force constants were fitted to the forces in 48 randomly displaced supercells, with Born charges found by perturbation theory with r²SCAN.", "By direction, the solution came to 1.08 W/(m K) in the plane of a and b, and 1.05 along c.", "The heat capacity is 2.62 MJ/(m³ K). In displacements as large as classical thermal motion's, the cubic forces are 18% of the harmonic ones. The strongest bonds set that figure, which says little of a loosely held atom. Over all the modes, most of which carry little heat, the phonons' widths are on average 10.7% of their frequencies, and would be 3.5% without four-phonon scattering. Four-phonon collisions make 52% of the scattering of those that carry the heat.", "Half of the heat is carried by phonons below 60 cm⁻¹, and nine tenths below 599, in a spectrum that reaches 1374 and whose widest gap runs from 686 to 857. Half is carried by free paths of over 2.4 nm, in modes that hold 0.71% of the heat capacity. Half is carried by phonons that are faster than 2.8 km/s, and half by those that live longer than 0.80 ps. These medians follow whichever modes still carry the heat, so more scattering can raise them.", "By frequency, in steps of 100 cm⁻¹ from zero, the shares of the heat are 61, 8, 10, 7, 3, 1, 1, 0, 3 and 3%, with 3% above 1000. By branch, counted from the lowest at each wavevector, the first 6 carry 25, 25, 9, 0, 1 and 0%, and the other 96 together 40%.", "These are the 8 modes with the largest shares of the heat on this mesh of 225 wavevectors, each with its number of equivalent wavevectors, its frequency, speed and lifetime, and their joint share: branch 2 at q = (1/5, 0, 0), ×6, 36 cm⁻¹, 4.2 km/s, 2.5 ps, 7.0%; branch 1 at q = (1/5, 0, 1/3), ×6, 36 cm⁻¹, 4.7 km/s, 2.3 ps, 6.2%; branch 1 at q = (1/5, 0, 0), ×6, 32 cm⁻¹, 3.8 km/s, 2.3 ps, 5.3%; branch 3 at q = (1/5, 0, 0), ×6, 55 cm⁻¹, 5.5 km/s, 0.95 ps, 4.5%; branch 2 at q = (0, 1/5, 1/3), ×6, 30 cm⁻¹, 2.7 km/s, 4.2 ps, 4.0%; branch 2 at q = (1/5, 0, 1/3), ×6, 43 cm⁻¹, 4.0 km/s, 1.8 ps, 3.6%; branch 2 at q = (1/5, 1/5, 1/3), ×12, 60 cm⁻¹, 3.4 km/s, 0.82 ps, 1.9%; branch 3 at q = (0, 0, 1/3), ×2, 28 cm⁻¹, 5.3 km/s, 2.3 ps, 1.7%. The modes nearest Γ also stand for the longer waves that the mesh misses, so their shares, and those of the lowest frequencies, depend on the mesh. The four-phonon rates are sampled at random, so the lifetime and share of a mode that is scattered mostly that way can be far off.", "It would be 57% higher without four-phonon scattering, the same with one isotope of each element, and 1% higher by relaxation times. Tunnelling between modes gives 70% of it, or 0.74 W/(m K), which is left out of the shares of the heat above. Our own correction for the longest sound waves, which phono3py's mesh samples poorly, gives 5% of the conductivity. In grains of 100 nm, whose walls scatter every phonon, it is 1.05 W/(m K), or 98% as much. That includes 0.74 W/(m K) of tunnelling, which was calculated again with the walls' scattering added to the modes' widths. Of the heat in those grains, tunnelling aside, half is carried below 60 cm⁻¹ and nine tenths below 668, and the lowest three branches carry 57%. With tunnelling, the conductivity within such a grain is 1.06 W/(m K) along a, 1.06 along b and 1.04 along c. Tunnelling isn't calculated again for the mean values without four-phonon scattering and with one isotope of each element, but is held at 0.74 W/(m K).", "By the fitted force constants, the lowest optical mode at Γ is 80 cm⁻¹, with 83% of its kinetic energy on O (33% on O1 and 26% on O3) and 11% on Ca; and the lowest mode of the waves that double the cell, at q = (0, 1/2, 1), is 49 cm⁻¹, with 56% of its kinetic energy on O (19% on O3 and 16% on O1), 18% on S and 17% on Ge. A mode can be low because its atoms are heavy, so these shares needn't show which atom is held most loosely.", "At 600 K its phonons are strongly damped. Heat then also shifts their frequencies, which is left out, and can change the value by a third or more. The widths and the four-phonon share may be too high, and the conductivity too low, since the crystal has stiff bonds, with phonons up to 1374 cm⁻¹, and where such bonds swing, as in a molecular ion, this method can overstate four-phonon scattering.", "A separate calculation of its harmonic spectrum, by frozen waves, found no imaginary mode at its own wavevectors.", "The remaining notes are on the crystal's structure and ground state.", "The crystal's relaxation moved far from the starting structure."]}, "run_times": {"this_property": ["Drawing of randomly displaced supercells: 3 s on 4 vCPUs (AMD EPYC).", "r²SCAN single point, 52 runs: from 8 s (102 atoms, 4 k-points) to 48 s (170 atoms, 2 k-points) on 16 vCPUs, summing to 16 min.", "r²SCAN DFPT permittivity and Born charges with their ground state (34 atoms, 3×3×3 k-mesh, further k-points of its own for the field's response): 27 s on 16 vCPUs (AMD EPYC).", "phono3py and FourPhonon, phonon Boltzmann transport with three-phonon scattering and randomly sampled four-phonon processes, after a fit of force constants to given forces (34 atoms, 225 three-phonon q-points): 8.3 min on 16 vCPUs (AMD EPYC).", "Together these used 6.5 vCPU-hours."]}}